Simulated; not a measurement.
{"formula": "LaMo2SbO9", "space_group": "C2/c", "property": "band gap", "method": {"name": "HSE06, without phonons or spin–orbit coupling, but for the values that name the coupling", "program": "dft"}, "notes": ["HSE06's band edges were sought on its k-mesh, at points where the ground state's bands lie at or near their edges, and where its own levels pointed to a narrower gap. So a place that symmetry doesn't fix is usually taken from those bands, and is only rough.", "The change that spin–orbit coupling makes to the gap is from HSE06 made self-consistent with it.", "Coordinates of k are in the reciprocal axes of the conventional cell."], "values": {"band_gap_eV": 4.32, "gap_type": "indirect", "valence_top_at": "Γ", "conduction_bottom_at": "near k = (0.4, 0, 0.15)", "least_direct_gap_eV": 4.37, "least_direct_gap_at": "near k = (0.32, 0, 0.13)", "band_gap_with_spin_orbit_eV": 4.31, "least_direct_gap_with_spin_orbit_eV": 4.36}, "structure": {"cell": {"a": 13.22, "b": 14.628, "c": 11.025, "beta": 123.44}, "sites": [["La", "4e", 0, 0.1233, 0.25], ["La", "4e", 0, 0.676, 0.25], ["Mo", "8f", 0.1553, 0.1054, 0.0285], ["Mo", "8f", 0.2487, 0.1861, 0.6981], ["Sb", "8f", 0.1337, 0.4872, 0.5378], ["O", "8f", 0.0179, 0.4439, 0.5985], ["O", "8f", 0.0776, 0.0192, 0.9018], ["O", "8f", 0.0879, 0.2105, 0.9456], ["O", "8f", 0.1256, 0.2623, 0.2847], ["O", "8f", 0.1444, 0.0862, 0.1792], ["O", "8f", 0.1431, 0.1588, 0.5165], ["O", "8f", 0.1824, 0.2634, 0.7563], ["O", "8f", 0.1915, 0.4083, 0.9286], ["O", "8f", 0.202, 0.4189, 0.1944]], "relaxed_in": "r²SCAN", "starting_structure": "a calculated one from the Materials Project"}, "ground_state": {"method": "r²SCAN", "program": "dft", "energy_above_hull_meV_per_atom": 0, "band_gap_eV": 3.53, "band_gap_with_spin_orbit_eV": 3.52, "magnetic_order": "none"}, "notes_on_the_results": {"notes": ["At their nearest, the two edges' k-points lie 0.30 Å⁻¹ apart."], "on_the_method": {"known_error": "In our tests on 35 oxides of early transition metals to which it gave over 4 eV, HSE06's gap was always wider than the measured one, mostly an edge of absorption, by 1.0 eV on average."}}, "run_times": {"this_property": ["HSE06 single point with band energies, 2 runs (52 atoms, 9 k-points): 44 s (bands at 2 k-points) and 70 s (bands at 7 k-points) on 32 vCPUs (AMD EPYC).", "HSE06+SOC single point with band energies (52 atoms, 9 k-points, bands at 2 k-points): 35 min on 8 vCPUs (Intel Xeon).", "Together these used 5.7 vCPU-hours."]}}